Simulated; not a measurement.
{"formula": "In(SeO3)Cl", "space_group": "Pbca", "property": "lattice thermal conductivity", "of": {"temperature_K": 300}, "method": {"name": "the phonons' Boltzmann equation with three-phonon, four-phonon and isotope scattering, and wave-like tunnelling between branches, on forces from r²SCAN+rVV10", "program": "The DFT code, phono3py 4.13 and FourPhonon 1.3, with our own scripts for the force constants", "known_error": "Our test against measurement left out runs that failed such a check."}, "notes": ["The crystal is taken as perfectly ordered, and any mixing of its elements on one kind of site, as in a solid solution, would usually lower the conductivity, and greatly if their masses differ widely.", "Wavevectors q are in the reciprocal axes of the conventional cell.", "The remaining notes are on the crystal's structure and ground state.", "The gap in r²SCAN+rVV10 is typically 20 to 30% too narrow, by our tests."], "caution": "Some of these results are doubtful; see the notes after them.", "values": {"conductivity_W_per_m_K": null}, "structure": {"cell": {"a": 7.052, "b": 16.077, "c": 7.061}, "sites": [["In", "8c", 0.0839, 0.1537, 0.2492], ["Se", "8c", 0.1692, 0.6585, 0.6848], ["Cl", "8c", 0.1675, 0.5426, 0.1914], ["O", "8c", -0.0246, 0.6513, 0.5457], ["O", "8c", 0.1365, 0.1562, 0.5451], ["O", "8c", 0.1657, 0.732, 0.219]], "relaxed_in": "r²SCAN+rVV10", "starting_structure": "a calculated one from the Materials Project"}, "ground_state": {"method": "r²SCAN+rVV10", "program": "dft", "energy_above_hull_meV_per_atom": 0, "magnetic_order": "none"}, "notes_on_the_results": {"notes": ["The conductivity isn't settled, since the mesh of phonons is too coarse for it.", "The solution itself came to 3.02 W/(m K), as a mean over directions. That and the figures below may be far off, and count as no values. The force constants were fitted to the forces in 36 randomly displaced supercells, with Born charges found by perturbation theory with r²SCAN.", "By direction, the solution came to 5.45 W/(m K) along a, 1.02 along b and 2.60 along c. Across weak bonds the value is the least sure: in three layered crystals, other random supercells moved it by 11 to 24%, and the ratio of the best direction to the worst by up to 37%.", "The heat capacity is 1.99 MJ/(m³ K). In displacements as large as classical thermal motion's, the cubic forces are 16% of the harmonic ones. The strongest bonds set that figure, which says little of a loosely held atom. Over all the modes, most of which carry little heat, the phonons' widths are on average 2.8% of their frequencies. Four-phonon collisions make 13% of the scattering of those that carry the heat.", "Half of the heat is carried by phonons below 40 cm⁻¹, and nine tenths below 92, in a spectrum that reaches 886 and whose widest gap runs from 513 to 602. Half is carried by free paths of over 40 nm, in modes that hold 0.64% of the heat capacity. Half is carried by phonons that are faster than 2.4 km/s, and half by those that live longer than 16 ps. These medians follow whichever modes still carry the heat, so more scattering can raise them. Those figures are of the mean over directions. In the worst one, half of the heat is carried by modes that hold 0.14% of the heat capacity, and the carriers' velocities have a median component that way of 1.6 km/s, and their lifetimes a median of 20 ps. In the best, those are 0.39%, 2.2 km/s and 16 ps.", "By frequency, in steps of 20 cm⁻¹ from zero, the shares of the heat are 7, 43, 32, 6, 2, 3, 1, 1, 0 and 1%, with 4% above 200. By branch, counted from the lowest at each wavevector, the first 6 carry 19, 21, 11, 6, 13 and 13%, and the other 138 together 18%.", "These are the 8 modes with the largest shares of the heat on this mesh of 75 wavevectors, each with its number of equivalent wavevectors, its frequency, speed and lifetime, and their joint share: branch 5 at q = (1/5, 1/3, 0), ×4, 47 cm⁻¹, 4.5 km/s, 18 ps, 5.9%; branch 2 at q = (0, 1/3, 1/5), ×4, 27 cm⁻¹, 2.7 km/s, 38 ps, 4.6%; branch 6 at q = (1/5, 1/3, 0), ×4, 48 cm⁻¹, 4.5 km/s, 19 ps, 4.3%; branch 6 at q = (1/5, 0, 0), ×2, 48 cm⁻¹, 4.6 km/s, 19 ps, 4.2%; branch 2 at q = (1/5, 1/3, 0), ×4, 28 cm⁻¹, 2.7 km/s, 31 ps, 3.7%; branch 1 at q = (1/5, 0, 0), ×2, 15 cm⁻¹, 2.2 km/s, 66 ps, 3.6%; branch 2 at q = (0, 0, 1/5), ×2, 27 cm⁻¹, 2.8 km/s, 43 ps, 3.4%; branch 2 at q = (1/5, 0, 0), ×2, 27 cm⁻¹, 2.8 km/s, 41 ps, 3.4%. The modes nearest Γ also stand for the longer waves that the mesh misses, so their shares, and those of the lowest frequencies, depend on the mesh.", "It would be 15% higher without four-phonon scattering, 2% higher with one isotope of each element, and 1% lower by relaxation times, which treat every collision as resisting the flow. Tunnelling between modes gives 7% of it, or 0.21 W/(m K), which is left out of the shares of the heat above. Our own correction for the longest sound waves, which phono3py's mesh samples poorly, gives 18% of the conductivity. In grains of 100 nm, whose walls scatter every phonon, it is 2.03 W/(m K), or 67% as much. That includes 0.22 W/(m K) of tunnelling, which was calculated again with the walls' scattering added to the modes' widths. Of the heat in those grains, tunnelling aside, half is carried below 47 cm⁻¹ and nine tenths below 130, and the lowest three branches carry 44%. With tunnelling, the conductivity within such a grain is 3.66 W/(m K) along a, 0.71 along b and 1.72 along c. Tunnelling isn't calculated again for the mean values without four-phonon scattering and with one isotope of each element, but is held at 0.21 W/(m K).", "By the fitted force constants, the lowest optical mode at Γ is 9 cm⁻¹, moving the atoms mostly along a, with 41% of its kinetic energy on In, 29% on Se, 17% on O and 12% on Cl; and the lowest mode of the waves that double the cell, at q = (0, 1/2, 0), is 6 cm⁻¹, moving the atoms mostly along a, with 41% of its kinetic energy on In, 29% on Se, 17% on O and 13% on Cl. Under 40 cm⁻¹ the fit can be off by tens of cm⁻¹, and can hide a weak instability. A mode can be low because its atoms are heavy, so these shares needn't show which atom is held most loosely.", "In its harmonic spectrum, by frozen waves, a mode at Γ or on the zone's boundary is too soft, beside the calculation's noise, to be sure of its frequency or that it's real."]}, "run_times": {"this_property": ["Drawing of randomly displaced supercells: 4 s on 4 vCPUs (AMD EPYC).", "r²SCAN+rVV10 single point, 40 runs: from 12 s (144 atoms, 2 k-points) to 1.7 min (240 atoms, 2 k-points) on 16 vCPUs, summing to 27 min.", "r²SCAN DFPT permittivity and Born charges with their ground state (48 atoms, 18 k-points, further k-points of its own for the field's response): 62 s on 16 vCPUs (Intel Xeon).", "phono3py and FourPhonon, phonon Boltzmann transport with three-phonon scattering and randomly sampled four-phonon processes, after a fit of force constants to given forces (48 atoms, 75 three-phonon q-points): 11 min on 16 vCPUs (AMD EPYC).", "Together these used 10 vCPU-hours."]}}